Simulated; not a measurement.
{"formula": "Rb2Sn2SbP", "space_group": "P3m1", "property": "refractive index and optical absorption", "method": {"name": "r²SCAN with spin–orbit coupling, by independent particles, with the shift that would give HSE06's gap without the coupling, and without excitons, local fields or phonons", "program": "dft", "known_error": "In our tests it missed 15 measured gaps of compounds of Tl, Pb or Bi by 0.4 eV on average, mostly too low, and eight refractive indices were 4% too high."}, "notes": ["Each transition is smeared by 0.1 eV, which limits how well an onset is placed.", "The remaining notes are on the crystal's structure and ground state.", "The ground state's two gaps alone don't show whether spin–orbit coupling has inverted the bands.", "With spin–orbit coupling a gap in r²SCAN+rVV10 is usually too narrow, unless the bands are inverted, so it needn't be nearer the real one than the gap without."], "caution": "Some of these results are doubtful; see the notes after them.", "values": {"refractive_index_at_long_wavelengths": 3.15, "electronic_permittivity": 9.92, "refractive_index_at_589_nm": 3.8, "refractive_index_at_589_nm_by_polarisation": {"across c": 4.17, "along c": 2.94}, "birefringence_at_long_wavelengths": 0.371, "birefringence_at_589_nm": 1.221, "abbe_number": null, "onset_of_direct_absorption_at_1_per_μm_eV": 0.66, "onset_above_band_gap_eV": 0.27, "onset_of_direct_absorption_at_10_per_μm_eV": 2.07, "direct_absorption_at_589_nm_per_μm": 11, "efficiency_of_an_ideal_solar_cell_0.5_μm_thick_by_direct_absorption_percent": 7.9}, "structure": {"cell": {"a": 4.232, "c": 13.354}, "sites": [["Rb", "1a", 0, 0, 0], ["Rb", "1b", "1/3", "2/3", 0.4761], ["Sn", "1c", "2/3", "1/3", 0.2628], ["Sn", "1c", "2/3", "1/3", 0.7849], ["Sb", "1a", 0, 0, 0.6749], ["P", "1b", "1/3", "2/3", 0.1743]], "relaxed_in": "r²SCAN+rVV10", "starting_structure": "a calculated one from the Open Quantum Materials Database"}, "ground_state": {"method": "r²SCAN+rVV10", "program": "dft", "energy_above_hull_meV_per_atom": 31, "magnetic_order": "none"}, "notes_on_the_results": {"notes": ["Every transition is moved up by 0.13 eV, which without the coupling would make the least direct gap 0.62 eV, as in HSE06. The coupling narrows r²SCAN's least direct gap by 0.22 eV, to 0.27 eV, which the shift makes 0.40 eV. It narrows r²SCAN's band gap by 0.22 eV, and the same change turns the 0.62 eV in HSE06 into 0.40 eV.", "Some polarisation reaches 1 per μm at 0.61 eV, and at 0.77 eV all of them do, a spread of 0.17 eV. By axis, it is first reached at 0.77 eV across c and 0.61 eV along c.", "Up to 7 eV, the mean ε₂, smoothed by 0.1 eV, has a peak of 15 at 3.5 eV.", "Light of 589 nm lies above the direct gap, so the index there is the real part of a complex one, which we haven't tested and which can change fast with the wavelength. The mean index rises by 0.0939 from 656 to 486 nm, for an Abbe number of 29.9, which doesn't count, since the crystal absorbs at or near those wavelengths.", "Sunlight (AM1.5G) offers 67.0 mA/cm² above the band gap of 0.40 eV, of which a film 500 nm thick on a mirror, with no reflection at its front, absorbs 57.6. With only the radiative loss of a perfect absorber with that gap, a film's efficiency would be 7.9%.", "Without the coupling, by the same functional and shift, absorption would reach 1 per μm at 0.76 eV, which is 0.14 eV above its band gap of 0.62 eV; the spread between polarisations would be 0.18 eV; at 589 nm the absorption would be 11 per μm and the index 3.85; a film's efficiency would be 17.1%.", "The coupling could be strong enough here to have inverted the bands, which this crystal's symmetry wouldn't show. If it has, this isn't an ordinary insulator's spectrum.", "The onsets share the error of HSE06's gap. In our tests on 27 semiconductors to which it gave under 1 eV, HSE06 missed the measured gap by 0.2 eV on average.", "The remaining notes are on the crystal's structure and ground state.", "In r²SCAN+rVV10, a gap as narrow as this crystal's is often half the real one, or less."]}, "run_times": {"this_property": ["r²SCAN single point, 2 runs (6 atoms): 10 s (72 k-points) and 15 s (225 k-points) on 4 vCPUs (Intel Xeon).", "r²SCAN single point with band energies, 2 runs (6 atoms, 144 k-points): 11 s (bands at 4 k-points) and 32 s (bands at 95 k-points) on 4 vCPUs (Intel Xeon).", "HSE06 single point with band energies (6 atoms, 98 k-points, bands at 3 k-points): 39 s on 16 vCPUs (Intel Xeon).", "r²SCAN+SOC single point with band energies (6 atoms, 98 k-points, with a search for the band edges over many further k-points): 11 s on 16 vCPUs (AMD EPYC).", "r²SCAN+SOC ground state and band symmetries (6 atoms, 72 k-points): 29 s on 16 vCPUs (Intel Xeon).", "r²SCAN+SOC single point with independent-particle optics (6 atoms, 300 k-points, 8,100-point k-mesh for the optics, 138 bands): 6.7 min on 16 vCPUs (Intel Xeon).", "r²SCAN single point with independent-particle optics (6 atoms, 300 k-points, 8,100-point k-mesh for the optics, 69 bands): 70 s on 16 vCPUs (Intel Xeon).", "r²SCAN single point with independent-particle optics (6 atoms, 225 k-points, 69 bands, k·p interpolation between the k-points): 65 s on 4 vCPUs (Intel Xeon).", "Together these used 2.6 vCPU-hours."]}}